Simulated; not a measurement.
{"title": "Ligand exchange on a hydrogen-ended face, on Si(100)-(2×1), with one H on each dimer atom: W(NtBu)₂(NMe₂)₂ binds at Si–H and loses NMe₂ as HNMe₂", "sort": "ligand exchange on a hydrogen-ended face", "process": "Steps of this sort occur in a precursor's half-cycle of atomic layer deposition. These molecules and this surface are one of many combinations that were calculated for comparison, and need not be a working process.", "equation": "Si–H* + W(NtBu)₂(NMe₂)₂ → Si–W(NtBu)₂(NMe₂)* + HNMe₂", "notation": "A star marks what is bound to the surface. NtBu is tert-butylimido and NMe₂ is dimethylamido.", "surface": "Si(100)-(2×1), with one H on each dimer atom", "molecules": ["W(NtBu)₂(NMe₂)₂, bis(tert-butylimido)bis(dimethylamido)tungsten (BTBMW)", "HNMe₂, dimethylamine"], "series": [{"series": "on several surfaces: W(NtBu)₂(NMe₂)₂ binds at X–H and loses NMe₂ as HNMe₂", "what_changes": "the surface", "here": "Si(100)-(2×1), with one H on each dimer atom"}, {"series": "on Si(100)-(2×1), with one H on each dimer atom: M(NtBu)₂(NMe₂)₂ binds at Si–H and loses NMe₂ as HNMe₂", "what_changes": "the central atom M", "here": "W"}], "method": {"slab": "The slab was cut from the bulk crystal, with 7 atomic layers and an H-capped back. The lowest 2 layers and their H are held. The cell has r²SCAN+rVV10's own lattice constants. This is the flat monohydride, whereas a wafer that was last cleaned in HF is rougher and richer in H. For this record DFT relaxed all but the 32 held atoms of the slab's 80 (Si₅₆H₂₄), in a periodic cell of 10.87 by 10.87 Å at 90° (1.18 nm²) that is 32.5 Å high. Any DFT that went into making the slab beforehand, as for its lattice constants, was done in our DFT code, another plane-wave PAW code.", "dft": "Plane-wave PAW DFT in VASP 6.6.1, with a cutoff of 500 eV, a 2×2 mesh of k-points shifted from Γ by 0.5 and 0.5 of a step, Gaussian smearing of 0.01 eV and a dipole correction. Each gas is one molecule in a box, at the same cutoff. The PAW datasets are VASP's C_GW_new, H_GW, N_GW_new, Si and W_sv_GW, whose projectors are applied in real space on slabs. Structures were converged on r²SCAN+rVV10's own forces, to 0.03 eV/Å unless a doubt says otherwise, by our optimiser, in which a learned potential only chooses the next point. Each energy is then a single point from a fresh start, with its total moment held at a whole number. Where a closed shell on a slab had orbitals that polarise easily, or a narrow gap, a start with opposed moments was tried too, and a triplet if that won, if the gap was narrow or, in r²SCAN+rVV10, if one atom had filled and empty levels close together. A molecule with a small gap was tried at other total moments. Other methods began from r²SCAN+rVV10's moments, and on a slab kept an open shell's total. The lowest state is given, and that search can miss a lower one. The values in HSE06-D3(BJ), rev-vdW-DF2 and RPBE are such single points on r²SCAN+rVV10's structures, and not those methods' own minima or saddles. RPBE has no dispersion term, so can put a state that dispersion binds, as it does a large adsorbed molecule, far too high. Short launches in RPBE start each run, seed its spins, and print the charges of r²SCAN+rVV10's orbitals, which they then hold still. Their energies and forces, of which VASP can warn, aren't used.", "search": "Paths were searched with the potential PET-MAD (PET-MAD-S 1.6, learned from r²SCAN without spin), with D3(BJ) added. From 2 choices of reacting atoms it relaxed 224 poses with the bonds half made, tried to climb from 33 of them to saddles, and drove the bonds from 20 other starts, and found 18 paths, repeats included. A second learned potential made 152 further searches for saddles and relaxed 200 poses of the adsorbed gas. 2 of the lowest paths were then tried in DFT. The record gives one that runs downhill from the gas if there is one, and otherwise the lowest, preferring those without side reactions. Each saddle has a negative curvature in DFT, and was followed down on both sides. A lower path, or another reaction altogether, may exist. Any barrier between the gas and the path's start wasn't searched for in DFT.", "zero_point_terms": "They are harmonic, from the vibrations of 19 atoms at and around the reacting bonds, with all the others held. Each is for r²SCAN+rVV10's own states, and needn't suit a method whose value is between others. None is given for a value whose free molecule isn't wholly among those atoms. DFT's are from central differences of 0.03 Å, which soften the turning of an X–H, so that a free H₂'s or HF's reads up to about 200i cm⁻¹. "}, "known_errors": ["This sort of step hasn't been checked against measurements. Where 17 of our saddles' energies from the gas were set against experiments, mostly for small molecules on silicon and metals, r²SCAN+rVV10 was off by 0.38 eV on average (70% of their mean size), and too low in 16. On the same structures the error was 0.30 eV (55%) in rev-vdW-DF2, 0.28 eV (51%) in RPBE. These checks, and any counts of repeated searches, are from calculations in our DFT code, another code. On our DFT code's structures for 81 cases, VASP's barriers and energies differed from that code's by a mean 0.016 eV in r²SCAN+rVV10 (1.4% of their mean size), by 0.009 eV or less in HSE06-D3(BJ) and RPBE (under 1%), and by 0.031 eV in rev-vdW-DF2 (3%). In the 38 quickest of 64 cases that were repeated whole, r²SCAN+rVV10's values differed by a median 0.013 eV (1%). But three of those searches ended with another path or site, and had values up to fourfold, or 1.5 eV, apart.", "In 97 random steps of this kind, searched with one potential, a second search with twice the tries found a path more than 0.1 eV lower, or one with no barrier, in 16, where barriers averaged 0.9 eV. Three slower ones hadn't ended, and neither search can find a mechanism that wasn't among its routes.", "In our DFT code, a finer k-mesh moved barriers and reaction energies by under 0.01 eV on average (under 1%), and by 0.17 eV at most.", "Energies are electronic ones, extrapolated to no smearing, with no zero-point, thermal or entropy terms and no spin–orbit coupling. They hold for this slab and coverage, and the slab's size wasn't varied for this case."], "doubts": ["Some of these results are doubtful; see the notes after them."], "reacting_bonds": {"site_and_mechanism": "at a SiH bonded to three Si, with that group's own hydrogen", "bonds_to_form": ["H79–N111", "W81–Si55"], "bonds_to_break": ["Si55–H79"], "bonds_free_to_break_or_stay": ["W81–N111"]}, "outcome": "One saddle was found on the path.", "values": [{"quantity": "barrier", "definition": "The energy of the saddle less that of the adsorbed complex. The path itself starts 0.15 eV above the latter, and no barrier between those two was calculated.", "eV": {"r²SCAN+rVV10": 0.89, "HSE06-D3(BJ)": 0.74, "rev-vdW-DF2": 0.8, "RPBE": 0.77}, "agreement": "The slab's 3 methods with dispersion span 0.15 eV, or 17% of r²SCAN+rVV10's value.", "zero_point_term_to_add_eV": {"r²SCAN+rVV10": 0.12}}, {"quantity": "saddle's energy from the gas", "definition": "The energy of the saddle less that of the reactants apart. It's negative where the saddle lies below the gas's level.", "eV": {"r²SCAN+rVV10": 0.13, "HSE06-D3(BJ)": -0.19, "rev-vdW-DF2": 0.06, "RPBE": 1.43}, "agreement": "The slab's 3 methods with dispersion disagree on the sign, and span 0.32 eV, or 246% of r²SCAN+rVV10's value. RPBE, without dispersion, has the same sign as r²SCAN+rVV10."}, {"quantity": "reverse barrier", "definition": "The energy of the saddle less that of the path's end.", "eV": {"r²SCAN+rVV10": 0.69, "HSE06-D3(BJ)": 0.64, "rev-vdW-DF2": 0.62, "RPBE": -0.02}, "agreement": "The slab's 3 methods with dispersion span 0.07 eV, or 10% of r²SCAN+rVV10's value.", "zero_point_term_to_add_eV": {"r²SCAN+rVV10": -0.07}}, {"quantity": "largest rise", "definition": "Each method's own largest rise from one state to a later one, between the reactants and the products, among the states that it calculated. In r²SCAN+rVV10 it's from the adsorbed complex to the saddle.", "eV": {"r²SCAN+rVV10": 0.89, "HSE06-D3(BJ)": 0.74, "rev-vdW-DF2": 0.8, "RPBE": 1.45}, "agreement": "The slab's 3 methods with dispersion span 0.15 eV, or 17% of r²SCAN+rVV10's value.", "zero_point_term_to_add_eV": {"r²SCAN+rVV10": 0.12}}, {"quantity": "adsorption energy", "definition": "The energy of the adsorbed complex less that of the reactants apart. It's negative where the gas binds, before it reacts. Only places near the reacting sites were searched.", "eV": {"r²SCAN+rVV10": -0.76, "HSE06-D3(BJ)": -0.94, "rev-vdW-DF2": -0.74, "RPBE": 0.66}, "agreement": "The slab's 3 methods with dispersion agree on the sign, and span 0.20 eV, or 26% of r²SCAN+rVV10's value. RPBE, without dispersion, has the opposite sign to r²SCAN+rVV10."}, {"quantity": "reaction energy", "definition": "The energy of the products apart less that of the reactants apart. It's negative where the step releases energy. The surface after was relaxed from this path's end, and may not be in its lowest form.", "eV": {"r²SCAN+rVV10": -0.31, "HSE06-D3(BJ)": -0.71, "rev-vdW-DF2": -0.36, "RPBE": 0.62}, "agreement": "The slab's 3 methods with dispersion agree on the sign, and span 0.40 eV, or 129% of r²SCAN+rVV10's value. RPBE, without dispersion, has the opposite sign to r²SCAN+rVV10."}, {"quantity": "reaction energy before anything leaves", "definition": "The energy of the path's end less that of the reactants apart.", "eV": {"r²SCAN+rVV10": -0.56, "HSE06-D3(BJ)": -0.83, "rev-vdW-DF2": -0.56, "RPBE": 1.45}, "agreement": "The slab's 3 methods with dispersion agree on the sign, and span 0.27 eV, or 48% of r²SCAN+rVV10's value. RPBE, without dispersion, has the opposite sign to r²SCAN+rVV10."}, {"quantity": "desorption energy of what leaves", "definition": "The energy of the products apart less that of the path's end. It includes the surface's relaxation afterwards, and no barrier to it was searched for.", "eV": {"r²SCAN+rVV10": 0.25, "HSE06-D3(BJ)": 0.12, "rev-vdW-DF2": 0.19, "RPBE": -0.83}, "agreement": "The slab's 3 methods with dispersion agree on the sign, and span 0.13 eV, or 52% of r²SCAN+rVV10's value. RPBE, without dispersion, has the opposite sign to r²SCAN+rVV10.", "zero_point_term_to_add_eV": {"r²SCAN+rVV10": -0.11}}], "rate_constants": {"about": "log₁₀ of rates in s⁻¹ over one saddle at one site, by harmonic transition-state theory. Each takes its method's energies, and r²SCAN+rVV10's quantum vibrations of the atoms that the zero-point terms cover, with those under 50 cm⁻¹ raised to that. The spread is that of the methods with dispersion. It isn't the whole error, since tunnelling, other paths, anharmonic motion and the other atoms' entropy are left out. None is given where a barrier is too low for the theory, or from a molecule that the method binds by under 3kT. They haven't been checked against measurements, and aren't rates of growth or etching.", "tables": [{"of": "From the adsorbed complex over the saddle. The molecule can desorb instead, so this doesn't rank gases by how readily they react.", "rates": [{"celsius": 100, "log10_per_second": {"r²SCAN+rVV10": -1.1, "HSE06-D3(BJ)": 0.9, "rev-vdW-DF2": 0.1, "RPBE": null}, "spread_in_decades": 2.0}, {"celsius": 200, "log10_per_second": {"r²SCAN+rVV10": 1.8, "HSE06-D3(BJ)": 3.3, "rev-vdW-DF2": 2.7, "RPBE": null}, "spread_in_decades": 1.5}, {"celsius": 300, "log10_per_second": {"r²SCAN+rVV10": 3.7, "HSE06-D3(BJ)": 4.9, "rev-vdW-DF2": 4.4, "RPBE": null}, "spread_in_decades": 1.2}, {"celsius": 400, "log10_per_second": {"r²SCAN+rVV10": 5.0, "HSE06-D3(BJ)": 6.0, "rev-vdW-DF2": 5.6, "RPBE": null}, "spread_in_decades": 1.0}]}, {"of": "Backwards from the path's end over the saddle. The molecule can desorb instead, so this doesn't rank gases by how readily they react.", "rates": [{"celsius": 100, "log10_per_second": {"r²SCAN+rVV10": 4.7, "HSE06-D3(BJ)": null, "rev-vdW-DF2": null, "RPBE": null}}, {"celsius": 200, "log10_per_second": {"r²SCAN+rVV10": 6.5, "HSE06-D3(BJ)": null, "rev-vdW-DF2": null, "RPBE": null}}]}]}, "notes": ["A separate search over sites and conformers found no product of this equation alone that lies more than 0.05 eV below this path's.", "The first search's path had its top at +0.13 eV from the reactants apart in r²SCAN+rVV10, and a saddle at which none of the step's bonds was clearly changing. So the search was repeated from another seed. That gave no path, so this record gives the first.", "HSE06-D3(BJ)'s exact exchange is on VASP's coarser grid (PRECFOCK = Fast). "], "states": {"about": "All of these are r²SCAN+rVV10's, unless a key names another method. An atom's number is its place in the cell, and a bonded neighbour is any atom within about 1.3 times the sum of the covalent radii, which at a saddle can be a mere contact. Energies count from the surface before the step, with any arriving gas far away. An imaginary wavenumber is from DFT's curvature along a direction that the optimiser's model gave, so its size is roughly a lower limit. Stiff vibrations are the harmonic ones above 1300 cm⁻¹, of the atoms around the reacting bonds alone. A slab's gap and edges are those of the whole thin slab at its k-points, surface states and underside included, so they aren't the material's own. Those points omit Γ, so they can overstate even the slab's gap, and serve only to compare states. Where a molecule has no bound empty level, its LUMO is a state of its box. The dipole is the whole cell's, and is positive where its positive end is on top. Bader's charges are left out where their basins were doubtful, and on a slab with covalent bonds between like atoms, where their signs can mislead. Hirshfeld's are on another scale, and are usually several times smaller. ", "in_order": [{"state": "the surface before the step", "is": "a minimum", "lengths_Å": {"Si55–H79": 1.49}, "stiff_vibrations_per_cm": [2154, 2161], "bonded_neighbours_Å": {"Si55": "H79 1.49, Si47 2.35, Si42 2.36, Si54 2.41", "H79": "Si55 1.49"}, "hirshfeld_charges_e": {"Si55": 0.07, "H79": -0.07}, "gap_eV": {"r²SCAN+rVV10": 1.69, "HSE06-D3(BJ)": 2.12}, "band_edges_from_the_vacuum_eV": {"r²SCAN+rVV10": {"highest_filled": -5.25, "lowest_empty": -3.56}, "HSE06-D3(BJ)": {"highest_filled": -5.51, "lowest_empty": -3.39}}, "dipole_e_Å": 0.04}, {"state": "the arriving gas", "is": "a molecule of WC₁₂H₃₀N₄", "lengths_Å": {"W81–N111": 1.96}, "bonded_neighbours_Å": {"W81": "N86 1.77, N100 1.77, N111 1.96, N120 1.97", "N111": "C110 1.45, C112 1.45, W81 1.96"}, "hirshfeld_charges_e": {"N111": -0.21}, "homo_lumo_gap_eV": {"r²SCAN+rVV10": 4.01, "HSE06-D3(BJ)": 4.63}}, {"state": "the adsorbed complex", "is": "a minimum off the path, the lowest that was found with the gas whole, which may lie at another site", "energy_eV": -0.76, "lengths_Å": {"W81–N111": 1.96, "H116–Si42": 3.15, "H116–Si50": 3.23}, "bonded_neighbours_Å": {"Si42": "Si38 2.35, Si50 2.36, Si55 2.36, Si39 2.38", "Si50": "H74 1.49, Si41 2.35, Si42 2.36, Si53 2.40", "W81": "N100 1.77, N86 1.77, N111 1.96, N120 1.96", "N111": "C112 1.45, C110 1.45, W81 1.96", "H116": "C112 1.10"}, "hirshfeld_charges_e": {"Si42": 0.0, "Si50": 0.07, "N111": -0.21, "H116": 0.01}, "gap_eV": {"r²SCAN+rVV10": 1.31, "HSE06-D3(BJ)": 2.01}, "dipole_e_Å": 0.09}, {"state": "the path's start", "is": "a minimum", "energy_eV": -0.61, "lengths_Å": {"H79–N111": 2.49, "W81–Si55": 4.79, "Si55–H79": 1.49, "W81–N111": 1.97}}, {"state": "the saddle", "is": "a saddle", "energy_eV": 0.13, "lengths_Å": {"H79–N111": 1.06, "W81–Si55": 3.81, "Si55–H79": 2.26, "W81–N111": 2.17}, "angles_deg": {"Si55–H79–N111": 159, "W81–N111–H79": 100, "H79–Si55–W81": 41, "N111–W81–Si55": 59}, "bonded_neighbours_Å": {"Si55": "Si42 2.38, Si47 2.39, Si54 2.41", "H79": "N111 1.06", "W81": "N86 1.75, N100 1.76, N120 1.94, N111 2.17", "N111": "H79 1.06, C110 1.48, C112 1.48, W81 2.17"}, "hirshfeld_charges_e": {"Si55": -0.11, "H79": 0.05, "N111": -0.11}, "gap_eV": {"r²SCAN+rVV10": 1.56, "HSE06-D3(BJ)": 1.97}, "dipole_e_Å": 1.25}, {"state": "the path's end", "is": "a minimum", "energy_eV": -0.56, "lengths_Å": {"H79–N111": 1.02, "W81–Si55": 2.79, "Si55–H79": 3.08, "W81–N111": 2.34}, "bonded_neighbours_Å": {"Si55": "Si47 2.41, Si42 2.41, Si54 2.42, W81 2.79", "H79": "N111 1.02", "W81": "N100 1.78, N86 1.78, N120 1.97, N111 2.34, Si55 2.79", "N111": "H79 1.02, C112 1.47, C110 1.48, W81 2.34"}, "hirshfeld_charges_e": {"Si55": -0.08, "H79": 0.1, "N111": -0.11}, "gap_eV": {"r²SCAN+rVV10": 1.67, "HSE06-D3(BJ)": 2.1}, "dipole_e_Å": 0.62}, {"state": "the surface after the step", "is": "a minimum", "lengths_Å": {"W81–Si55": 2.61}, "stiff_vibrations_per_cm": [2161], "bonded_neighbours_Å": {"Si55": "Si42 2.37, Si47 2.38, Si54 2.44, W81 2.61", "W81": "N86 1.76, N100 1.77, N120 1.94, Si55 2.61"}, "hirshfeld_charges_e": {"Si55": -0.08}, "gap_eV": {"r²SCAN+rVV10": 1.69, "HSE06-D3(BJ)": 2.11}, "band_edges_from_the_vacuum_eV": {"r²SCAN+rVV10": {"highest_filled": -4.44, "lowest_empty": -2.75}, "HSE06-D3(BJ)": {"highest_filled": -4.71, "lowest_empty": -2.59}}, "dipole_e_Å": 0.58}, {"state": "the leaving gas", "is": "a molecule of C₂H₇N", "lengths_Å": {"H79–N111": 1.01}, "bonded_neighbours_Å": {"H79": "N111 1.01", "N111": "H79 1.01, C112 1.45, C110 1.45"}, "hirshfeld_charges_e": {"H79": 0.1, "N111": -0.17}, "homo_lumo_gap_eV": {"r²SCAN+rVV10": 5.13, "HSE06-D3(BJ)": 5.61}}]}, "structures": {"about": "Positions in Å of the reacting groups and the atoms that hold them, with the vacuum along +z. The slab is periodic in its plane, so two bonded atoms may be printed a cell apart. The minima and saddles are r²SCAN+rVV10's.", "the path's start": "Si42 6.88 9.43 13.73; Si47 9.59 12.14 13.74; Si54 10.40 8.64 14.91; Si55 8.69 10.33 14.95; H79 8.32 10.64 16.36; W81 7.69 10.51 19.63; C82 10.65 12.95 20.58; C83 10.66 11.44 20.30; C84 11.00 10.67 21.58; C85 11.68 11.12 19.20; N86 9.36 11.03 19.84; H87 9.91 13.19 21.34; H88 10.40 13.50 19.67; H89 11.64 13.28 20.93; H90 10.97 9.60 21.40; H91 12.01 10.94 21.93; H92 10.28 10.91 22.37; H93 11.41 11.63 18.28; H94 11.70 10.04 19.00; H95 12.69 11.43 19.50; C96 5.07 12.18 22.06; C97 6.04 11.01 22.29; C98 7.13 11.42 23.28; C99 5.26 9.81 22.84; N100 6.62 10.64 21.04; H101 5.62 13.04 21.66; H102 4.30 11.90 21.34; H103 4.59 12.48 22.99; H104 7.82 10.59 23.45; H105 7.70 12.26 22.88; H106 6.70 11.72 24.24; H107 4.48 9.51 22.13; H108 4.79 10.05 23.79; H109 5.93 8.96 22.99; C110 7.56 12.85 17.63; N111 6.98 11.66 18.19; C112 5.61 11.44 17.78; H113 7.04 13.76 17.96; H114 8.61 12.93 17.91; H115 7.50 12.84 16.52; H116 4.95 12.28 18.05; H117 5.21 10.53 18.24; H118 5.55 11.31 16.69; C119 8.67 8.08 18.24; N120 7.63 8.63 19.08; C121 6.66 7.63 19.48; H122 9.45 8.82 18.05; H123 8.26 7.75 17.27; H124 9.13 7.19 18.71; H125 5.90 8.08 20.12; H126 7.14 6.82 20.04; H127 6.17 7.19 18.61", "the saddle": "Si42 6.95 9.47 13.76; Si47 9.55 12.07 13.78; Si54 10.35 8.70 14.93; Si55 8.63 10.38 15.19; H79 7.54 11.46 16.84; W81 8.08 10.11 18.96; C82 10.63 12.42 20.56; C83 10.92 11.07 19.91; C84 11.28 10.03 20.97; C85 12.05 11.19 18.89; N86 9.74 10.61 19.21; H87 9.79 12.34 21.25; H88 10.39 13.17 19.80; H89 11.51 12.77 21.11; H90 11.47 9.06 20.51; H91 12.18 10.33 21.51; H92 10.47 9.91 21.69; H93 11.79 11.91 18.11; H94 12.24 10.23 18.41; H95 12.97 11.53 19.38; C96 6.18 12.08 21.81; C97 6.51 10.59 21.68; C98 7.53 10.19 22.75; C99 5.24 9.75 21.82; N100 7.07 10.35 20.38; H101 7.08 12.69 21.69; H102 5.45 12.38 21.05; H103 5.75 12.29 22.80; H104 7.81 9.14 22.64; H105 8.43 10.80 22.67; H106 7.10 10.33 23.75; H107 4.53 10.00 21.03; H108 4.76 9.93 22.79; H109 5.47 8.69 21.74; C110 7.29 13.00 18.22; N111 7.06 11.61 17.77; C112 5.64 11.26 17.61; H113 6.97 13.11 19.26; H114 8.36 13.22 18.14; H115 6.73 13.70 17.59; H116 5.12 11.35 18.56; H117 5.57 10.22 17.26; H118 5.16 11.90 16.86; C119 9.29 7.37 18.49; N120 8.11 8.20 18.66; C121 6.92 7.39 18.94; H122 10.17 7.99 18.36; H123 9.18 6.73 17.60; H124 9.43 6.72 19.36; H125 6.03 8.01 19.03; H126 7.05 6.81 19.87; H127 6.76 6.68 18.11", "the path's end": "Si42 6.95 9.46 13.80; Si47 9.55 12.08 13.81; Si54 10.37 8.63 14.88; Si55 8.69 10.33 15.23; H79 6.85 12.44 16.53; W81 8.54 10.71 17.99; C82 9.47 14.67 18.79; C83 9.66 13.30 19.45; C84 8.89 13.24 20.77; C85 11.16 13.09 19.73; N86 9.21 12.26 18.56; H87 8.41 14.88 18.59; H88 10.00 14.71 17.83; H89 9.86 15.46 19.44; H90 9.01 12.25 21.23; H91 9.26 14.00 21.46; H92 7.82 13.41 20.61; H93 11.73 13.14 18.80; H94 11.32 12.12 20.20; H95 11.52 13.88 20.40; C96 5.76 10.08 20.79; C97 6.80 9.14 20.16; C98 7.82 8.76 21.24; C99 6.10 7.88 19.64; N100 7.47 9.77 19.06; H101 6.25 10.98 21.17; H102 5.00 10.37 20.06; H103 5.26 9.58 21.62; H104 8.52 8.01 20.87; H105 8.39 9.64 21.55; H106 7.31 8.35 22.12; H107 5.34 8.13 18.90; H108 5.61 7.35 20.47; H109 6.82 7.20 19.18; C110 6.17 12.77 18.42; N111 6.61 11.86 17.34; C112 5.49 10.99 16.96; H113 6.13 12.21 19.35; H114 6.89 13.58 18.52; H115 5.18 13.19 18.20; H116 5.27 10.31 17.78; H117 5.76 10.39 16.09; H118 4.60 11.58 16.73; C119 11.49 10.07 18.08; N120 10.13 9.57 18.21; C121 10.14 8.20 18.68; H122 11.50 11.09 17.71; H123 12.06 9.44 17.38; H124 12.01 10.03 19.05; H125 9.14 7.78 18.66; H126 10.54 8.15 19.71; H127 10.79 7.57 18.05"}, "notes_on_the_results": {"doubts": ["At the saddle none of the step's own bonds is clearly forming or breaking: each is either well beyond a bond's length or little changed by the unstable mode, in which H79 moves most. So it's either a very loose saddle or that of another motion on the way, such as a group's turning. Values that rest on it are this path's, and a better path may lie lower."]}, "run_times": ["search for the step's paths with the learned potential PET-MAD and D3(BJ), 2 runs (127 atoms): 7,244 to 9,971 s each on 16 vCPUs (AMD EPYC).", "first guesses at the step's saddles with the learned potential PET-MAD and D3(BJ), 2 runs (127 atoms): 483 to 542 s each on 16 vCPUs (Intel Xeon).", "searches for saddles and their ends with a learned potential, and not DFT, 6 runs (127 atoms): 12 to 243 s each on one shared H100.", "relaxations with a learned potential, and not DFT, 3 runs (117 to 127 atoms): 27 to 42 s each on one shared H100.", "checks of the proposed structures with the learned potential PET-MAD and D3(BJ), 3 runs (127 atoms): 68 to 404 s each on 8 vCPUs (AMD EPYC, Intel Xeon).", "search for the lowest product with the learned potential PET-MAD and D3(BJ) (127 atoms): 434 s on 16 vCPUs (AMD EPYC).", "single points of a molecule or a capped cluster in HSE06-D3(BJ), ωB97M-V, r²SCAN+rVV10, in a triple-zeta basis, in PySCF, 2 runs (10 to 14 atoms): 36 to 81 s each on 8 vCPUs (AMD EPYC).", "single points of a molecule or a capped cluster in HSE06-D3(BJ), ωB97M-V, r²SCAN+rVV10, in a triple-zeta basis, in PySCF (47 atoms): 995 s on 16 vCPUs (AMD EPYC)."]}